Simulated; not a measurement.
{"formula": "MnPd2Au3", "space_group": "Fddd", "property": "magnetic ground state among collinear orders", "method": {"name": "r²SCAN", "program": "dft", "known_error": "On metals of V to Ni other than oxides and halides in our tests, it told rightly whether a magnet has a net moment or is an antiferromagnet in 82 of 96, made strong magnets' net moments 14% too large on average, and gave moments to 13 of 22 that have no magnetic order. Its competing phases and elements may have used any of our builds. Put on one zero, their energies agreed within 0.13 meV per atom in nine of ten, but about one magnetic run in fifty ended in another state."}, "notes": ["The moments are spins alone, and a site's is that within a sphere whose radius is about 0.4 of its atom's shortest bond.", "A label such as Au1 counts that element's sites, in the structure's order.", "The values with spin–orbit coupling rest on a further run, with no atom moved and the spins started along c. All the others leave it out.", "Plain r²SCAN's moments in the antiferromagnetic metals that we tested were about right where the measured ones are large, but 1 to 2 μB too high where those are about 2 μB or less. Plain r²SCAN also gives moments, small or large, to many metals that have no magnetic order."], "caution": "Some of these results are doubtful; see the notes after them.", "values": {"magnetic_order": "antiferromagnetic", "kind_of_order_is_decided_in_this_method": true, "net_moment_μB_per_formula_unit": 0.0, "site_moments_μB": {"Mn": [4.33, -4.33], "Pd": [0.04, -0.04], "Au1": [0.03, -0.03]}, "with_spin_orbit": {"sizes_of_spin_moments_μB": {"Mn": 4.31}}, "without_it_on_the_same_k_points": {"sizes_of_spin_moments_μB": {"Mn": 4.32}}, "list_of_orders": [{"order": "the ground state's order (spins opposed in all of the Mn–Mn pairs at 4.90 Å and half at 4.95 Å)", "energy_meV_per_magnetic_atom": -15.5}, {"order": "spins opposed in none of the Mn–Mn pairs at 4.90 Å and all at 4.95 Å", "energy_meV_per_magnetic_atom": -11.5}, {"order": "parallel spins", "energy_meV_per_magnetic_atom": 0}, {"order": "spins opposed in half of the Mn–Mn pairs at 4.90 Å and 3/4 at 4.95 Å", "energy_meV_per_magnetic_atom": 2.4}]}, "structure": {"origin_choice": 2, "cell": {"a": 5.679, "b": 8.03, "c": 17.104}, "sites": [["Mn", "8a", 0.125, 0.125, 0.125], ["Pd", "16g", 0.125, 0.125, 0.2924], ["Au", "8b", 0.125, 0.125, 0.625], ["Au", "16g", 0.125, 0.125, 0.4575]], "relaxed_in": "r²SCAN", "starting_structure": "a calculated one from the Alexandria database"}, "ground_state": {"method": "r²SCAN", "program": "dft", "energy_above_hull_meV_per_atom": 48}, "notes_on_the_results": {"notes": ["By their coarse meshes of k-points, the list's energies can be several meV off.", "Spins are opposed in 3/4 of the Mn–Mn pairs at 4.93 Å and in none at 5.68 Å. The spins form alternating (101) layers, 2.7 Å apart.", "This is the lowest state found from six collinear starts. The list's distances and energies, per Mn, are from rougher runs with fewer k-points, on the structure relaxed from parallel spins. With the two compared states relaxed and with the full k-points, this state lies 27 meV per Mn below parallel spins. The list leaves out further states, from +2.7 up."]}}